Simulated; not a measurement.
{"formula": "La6AgAu", "space_group": "I4/mmm", "property": "electric field gradients and quadrupole couplings", "method": {"name": "r²SCAN", "program": "dft", "known_error": "These runs use the DFT code's usual PAW data, as the ground state did."}, "notes": ["The gradients are for atoms at rest. Vzz is the tensor's principal value of largest size. A coupling is the size of eQVzz/h, for the isotope's tabulated quadrupole moment Q (Stone, IAEA, INDC(NDS)-0833, 2021). A site's number counts its element's sites in the structure's order.", "Spin–orbit coupling is left out, which can move the gradients at and beside Au. In our tests it moved some heavy elements' by next to nothing, and Bi's in Bi₂Se₃ by over half.", "The gradients are those of the magnetic state, whose order, uneven filling of the orbitals or slight distortion can give a site a gradient or an asymmetry that the structure's symmetry forbids. Where it makes a site's atoms differ, the largest is given. An NQR line leaves out the hyperfine field of that order, which would split it.", "The remaining notes are on the crystal's structure and ground state.", "r²SCAN can give a metal moments that are too large, or that the real one lacks, and can choose the wrong order."], "caution": "Some of these results are doubtful; see the notes after them.", "structure": {"cell": {"a": 5.4, "c": 18.031}, "sites": [["La", "4e", 0, 0, 0.2492], ["La", "8g", 0, 0.5, 0.1029], ["Ag", "2a", 0, 0, 0], ["Au", "2b", 0, 0, 0.5]], "relaxed_in": "r²SCAN", "starting_structure": "a calculated one from the Alexandria database"}, "values": {"sites": {"La1": {"Vzz_1e21_V_per_m2": 2.78, "asymmetry": 0.0, "isotope": "139La", "quadrupole_coupling_size_MHz": 13.8, "highest_NQR_line_MHz": 2.96}, "La2": {"Vzz_1e21_V_per_m2": 2.62, "asymmetry": 0.72, "isotope": "139La", "quadrupole_coupling_size_MHz": 13.0, "highest_NQR_line_MHz": 2.64}, "Ag": {"Vzz_1e21_V_per_m2": -5.93, "asymmetry": 0.0}, "Au": {"Vzz_1e21_V_per_m2": -10.2, "asymmetry": 0.0, "Vzz_axis": "along c", "isotope": "197Au", "quadrupole_coupling_size_MHz": 136, "highest_NQR_line_MHz": 67.8}}}, "ground_state": {"method": "r²SCAN", "program": "dft", "energy_above_hull_meV_per_atom": null, "magnetic_order": "antiferromagnetic"}, "notes_on_the_results": {"notes": ["By Löwdin's projections in the DFT code, Au's d orbitals hold 9.59 electrons, and dxy + dx²−y² − (dxz + dyz)/2 − dz² is −0.01, with z along the axis of Vzz. These counts move charge from anions to cations, so they compare only between sites with like neighbours, and to about 0.03 electron. A positive imbalance makes Vzz more positive, but uneven p orbitals, which aren't counted, often outweigh it.", "The gradient at Au is less sure than the known error says. Those of linear gold(I) were 11 to 38% too small, and those of square-planar gold(III) up to 1.9 mm/s off, most of all where the measured one is near zero.", "At La1, La2 and Ag, a coarser mesh of k-points may change the gradient by up to a quarter, or by 0.04 × 10²¹ V/m² where it is small.", "The remaining notes are on the crystal's structure and ground state.", "We don't give the energy above the hull, which is in doubt."]}, "run_times": {"this_property": ["r²SCAN single point with electric field gradients (16 atoms, 392 k-points, spin-polarised): 91 s on 16 vCPUs (Intel Xeon).", "r²SCAN single point with electric field gradients on a coarser k-mesh as a check (16 atoms, 243 k-points, spin-polarised): 2.6 min on 4 vCPUs (Intel Xeon).", "r²SCAN single point, 2 runs (16 atoms, 243 k-points, spin-polarised): 96 s to 1.7 min each on 16 vCPUs (AMD EPYC).", "Together these used 87 vCPU-minutes."]}}